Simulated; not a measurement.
{"formula": "Sr2MnO3Cl", "space_group": "P4/nmm", "property": "magnetic ground state among collinear orders", "method": {"name": "r²SCAN+U (U = 1.7 eV on Mn)", "program": "dft", "known_error": "On oxides and halides with a U in our tests, it told rightly whether a magnet has a net moment or is an antiferromagnet in 158 of 184, missed measured ordered moments by 0.3 μB on average, and gave an order to 10 of 11 that really have none. Its competing phases and elements may have used one too. Put on one zero, their energies agreed within 0.13 meV per atom in nine of ten, but about one magnetic run in fifty ended in another state."}, "notes": ["The moments are spins alone, and a site's is that within a sphere whose radius is about 0.4 of its atom's shortest bond.", "A label such as O1 counts that element's sites, in the structure's order.", "The polarisation is averaged over about 0.1 eV."], "caution": "Some of these results are doubtful; see the notes after them.", "values": {"magnetic_order": "ferromagnetic", "kind_of_order_is_decided_in_this_method": false, "net_moment_μB_per_formula_unit": 4.0, "magnetisation_T": 0.42, "site_moments_μB": {"Mn": 3.35, "O1": 0.09}, "spin_polarisation_at_fermi_level_percent": 100, "whole_band_gap_of_the_insulating_spin_eV": 3.65, "list_of_orders": [{"order": "parallel spins", "energy_meV_per_magnetic_atom": 0}, {"order": "spins opposed in none of the Mn–Mn pairs at 3.88 Å, none at 6.75 Å and all at 8.94 Å", "energy_meV_per_magnetic_atom": 0.0}, {"order": "spins opposed in none of the Mn–Mn pairs at 3.88 Å, all at 6.75 Å and none at 8.94 Å", "energy_meV_per_magnetic_atom": 9.6}, {"order": "spins opposed in none of the Mn–Mn pairs at 3.88 Å, all at 6.75 Å and all at 8.94 Å", "energy_meV_per_magnetic_atom": 9.7}, {"order": "spins opposed in all of the Mn–Mn pairs at 3.88 Å, half at 6.75 Å and half at 8.94 Å", "energy_meV_per_magnetic_atom": 43}]}, "structure": {"origin_choice": 2, "cell": {"a": 3.874, "c": 14.71}, "sites": [["Sr", "2c", 0.25, 0.25, 0.0913], ["Sr", "2c", 0.25, 0.25, 0.3415], ["Mn", "2c", 0.25, 0.25, 0.79], ["O", "2c", 0.25, 0.25, 0.9256], ["O", "4f", 0.75, 0.25, 0.2297], ["Cl", "2c", 0.25, 0.25, 0.5767]], "relaxed_in": "r²SCAN+U (U = 1.7 eV on Mn)", "starting_structure": "a measured one from the Crystallography Open Database"}, "measured": ["The measured magnetic order is antiferromagnetic, by magnetic susceptibility (Knee and Weller, MRS Proceedings, 2002).", "A real order can be non-collinear, or repeat over a longer distance than any of the few arrangements that are calculated."], "ground_state": {"method": "r²SCAN+U", "program": "dft", "energy_above_hull_meV_per_atom": 3}, "notes_on_the_results": {"notes": ["By their coarse meshes of k-points, the list's energies can be several meV off.", "The magnetic order is undecided, since the lowest states are too close to rank with confidence. One of them has opposed spins and no net moment, and the values are for another. The pairs that O bridges at over 140° are Mn–O–Mn at 3.87 Å (163°).", "This is the lowest state found from seven collinear starts. The list's distances and energies, per Mn, are from rougher runs with fewer k-points, on the structure relaxed from parallel spins. With the two compared states relaxed and with the full k-points, the best other state lies within 0.1 meV per Mn of it. The list leaves out further states, from +24 up.", "The Mn ions lie on a symmetry axis and, by a rough count from the net moment, may have their d level partly filled, and no run started from a Jahn–Teller distortion that alternates from ion to ion. So r²SCAN+U could have missed a gap that needs such a distortion, or an order of the orbitals or charges.", "The electrons with a U may settle in several states, and this is the lowest that a search found in this cell.", "It is a half-metal, with its gap in the minority spin.", "The crystal comes out as a metal with its U, which suits insulators: a U favours moments, and an order of charges or orbitals that would open a gap can be missed."]}}